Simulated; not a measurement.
{"formula": "CsAgSiF6", "space_group": "P312", "property": "refractive index and optical absorption", "method": {"name": "r²SCAN by independent particles, moved to HSE06's gap, without excitons, local fields, phonons or spin–orbit coupling", "program": "dft", "known_error": "In our tests on 54 crystals with direct gaps over 1.2 eV, it missed the refractive index measured below the gap by 3% on average, while Abbe numbers were about a quarter too high, and absorption near the edge was often only half the measured."}, "notes": ["The onsets rest on HSE06's gap, which is too narrow in such halides, and leave out excitons, which lower a real edge and so take back part of that error. In our tests on five, that gap lay from 1.5 eV under the measured edge of absorption to 0.3 above it.", "The remaining notes are on the crystal's structure and ground state.", "r²SCAN puts Cu's and Ag's filled d levels too high, so such a compound's gap is typically 1 to 2 eV too narrow, and can close."], "caution": "Some of these results are doubtful; see the notes after them.", "values": {"refractive_index_at_long_wavelengths": 1.4, "electronic_permittivity": 1.97, "refractive_index_at_589_nm": 1.41, "birefringence_at_long_wavelengths": 0.004, "birefringence_at_589_nm": 0.004, "abbe_number": 90, "onset_of_direct_absorption_at_1_per_μm_eV": 7.44, "onset_above_band_gap_eV": 1.99, "onset_of_direct_absorption_at_10_per_μm_eV": 8.59, "direct_absorption_at_589_nm_per_μm": 0, "efficiency_of_an_ideal_solar_cell_0.5_μm_thick_by_direct_absorption_percent": 0.0}, "structure": {"cell": {"a": 5.805, "c": 5.875}, "sites": [["Cs", "1a", 0, 0, 0], ["Ag", "1d", "1/3", "2/3", 0.5], ["Si", "1f", "2/3", "1/3", 0.5], ["F", "6l", 0.4298, 0.0923, 0.6669]], "relaxed_in": "r²SCAN", "starting_structure": "a calculated one from the Alexandria database"}, "ground_state": {"method": "r²SCAN", "program": "dft", "energy_above_hull_meV_per_atom": 27, "magnetic_order": "none"}, "notes_on_the_results": {"notes": ["Every transition is moved up by 1.51 eV, which makes the least direct gap 5.45 eV, as in HSE06. That is also its band gap.", "The transition across r²SCAN's least direct gap, at Γ, is weak: its Kane energy 2|p|²/m is 0.02 eV, as a mean over polarisations (0.02 across c and 0.00 along c). That is summed over the 2 transitions within about 0.03 eV of the lowest. No transition at that point up to 3.0 eV higher has a mean Kane energy of 1 eV.", "Direct absorption that is under 1 per μm, but can still matter in a thick piece, begins at the least direct gap of 5.45 eV.", "Some polarisation reaches 1 per μm at 7.38 eV, and each has done so by 7.68 eV. But they don't all reach it at once until 8.12 eV. By axis, it is first reached at 7.67 eV across c and 7.38 eV along c.", "Up to 12 eV, the mean ε₂, smoothed by 0.1 eV, has a peak of 0.94 at 9.5 eV.", "Spin–orbit coupling, which is left out, narrows the least direct gap by 0.14 eV, and may move the onsets by as much.", "The remaining notes are on the crystal's structure and ground state.", "The crystal's relaxation began in space group C2 with 9 atoms in the primitive cell, and ended within 0.03 Å of the higher symmetry of space group P312."]}, "run_times": {"this_property": ["HSE06 single point with band energies (9 atoms, 32 k-points, bands at 2 k-points): 21 s on 16 vCPUs (Intel Xeon).", "r²SCAN single point with independent-particle optics (9 atoms, 90 k-points, 71 bands, k·p interpolation between the k-points): 81 s on 4 vCPUs (Intel Xeon).", "r²SCAN single point with independent-particle optics (9 atoms, 90 k-points, 1 k-point for the optics, 19 empty bands): 35 s on 4 vCPUs (Intel Xeon).", "Together these used 13 vCPU-minutes."]}}